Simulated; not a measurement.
{"material": "amorphous Ge₃₂Te₄₇Se₂₁", "family": "selector and phase-change alloys", "design": {"base": "Te", "second": "Se", "second_percent": 21, "third": "Ge", "third_percent": 32, "fourth": null, "fourth_percent": 0}, "nominal_atomic_percent": {"Ge": 32.0, "Se": 21.0, "Te": 47.0}, "method": "A learned potential (a NEP) cooled 6 melts of about 100 atoms (starting temperature 1200 K) at 0.7 K/ps, under 0.3 GPa, and another, PET-MAD, annealed them. r²SCAN+rVV10 then relaxed each glass's atoms and volume at 0 K. The melts were cooled under a load, which was chosen to bring six trial glasses near their measured densities. So fast a quench leaves more disorder than a real glass has, and the composition may really crystallise or unmix. VASP then calculated the cells in r²SCAN+rVV10 at one k-point, without spin. A cell counts as relaxed if no force is over 0.15 eV/Å. A learned potential proposes how the ions follow a strain or a field, and directions in which it slides are pinned. That can leave one cell's modulus a fifth too high. The moduli are Voigt's averages, an upper bound. Neighbours are counted within 0.4 Å of the sum of their covalent radii but not across four-membered rings, and their means are over the atoms. The mean bond length averages each kind of bond's median. The formation energy is from the elements' crystals and molecules, whose runs had their own cutoff and k-meshes, with no correction. The electrons' responses are plain r²SCAN's. The spectrum is of independent electrons on a finer mesh, with the empty bands raised by HSE06's shift. Tauc's line is fitted where α is 100,000 to 400,000 per cm. The index is at 1550 nm, from that spectrum alone. The index leaves out the defects' absorption, below the Tauc gap or under 0.25 eV in r²SCAN. A nearly gapless cell's index can be a fifth from the others'.", "check_against_measurements": {"summary": "Against measurements on chalcogenide films and glasses, this method's mean error, and its root-mean-square error in a change, were: density 3% low and 4% (32 cases, and 1 with no value); Young's modulus 14% low and 20% (32 cases); index 7% high and 11% (18 cases); dielectric constant κ 4% high and 24% (8 cases, and 2 with no value); Tauc gap 22% low and 29% (27 cases). Over amorphous materials of all sorts, they were 1% high and 2% for 50 bond lengths, and 1% high and 13% for 53 coordination numbers. Between like materials the Tauc gap did no better than predicting no change. There were too few cases to judge dielectric constant κ. No formation energy or thermal conductivity was compared.", "properties": {"density": {"bar": "met", "least_change_taken_as_resolved": "10%"}, "Young's modulus": {"bar": "missed, with an error in a change of 20%, against a bar of 13% and 44% for predicting no change", "least_change_taken_as_resolved": "22%"}, "refractive index": {"bar": "missed, with an error in a change of 11%, against a bar of 3.5% and 22% for predicting no change", "least_change_taken_as_resolved": "13%"}, "mean bond length": {"bar": "missed, with an error in a change of 2.7% among films, against a bar of 2% and 22% for predicting no change", "least_change_taken_as_resolved": "4%"}, "mean coordination number": {"bar": "missed, with an error in a change of 13% (15% among films), against a bar of 10% and 69% for predicting no change", "least_change_taken_as_resolved": "17%"}}, "failed": {"Tauc gap, between like materials": "an error in a change of 29%, against a bar of 9% and 24% for predicting no change"}}, "remarks": ["Tauc's line is fitted to the cells' mean r²SCAN spectrum of independent electrons, raised by that much, where α is 100,000 to 400,000 cm⁻¹."], "density_g_per_cm3": {"mean": 5.069, "standard_error": 0.027, "cells": 6}, "youngs_modulus_gpa": {"mean": 19.538, "standard_error": 1.265, "cells": 5}, "refractive_index": {"mean": 3.758, "standard_error": 0.072, "cells": 4}, "static_dielectric_constant": {"mean": 19.139, "standard_error": 0.329, "cells": 4}, "tauc_gap_ev": {"mean": 0.602, "standard_error": 0.022, "cells": 4}, "mean_coordination": {"mean": 2.683, "standard_error": 0.02, "cells": 6}, "mean_bond_length_angstrom": {"mean": 2.581, "standard_error": 0.002, "cells": 6}, "formation_energy_ev_per_atom": {"mean": -0.017, "standard_error": 0.004, "cells": 6}, "reuss_lower_bound_on_youngs_modulus_gpa": 17.566, "neighbours": {"Ge": {"Ge": {"number": 0.219, "median_distance_angstrom": 2.52}, "Se": {"number": 1.323, "median_distance_angstrom": 2.406}, "Te": {"number": 2.208, "median_distance_angstrom": 2.639}}, "Se": {"Ge": {"number": 2.016, "median_distance_angstrom": 2.406}, "Te": {"number": 0.103, "median_distance_angstrom": 2.627}}, "Te": {"Ge": {"number": 1.504, "median_distance_angstrom": 2.639}, "Se": {"number": 0.046, "median_distance_angstrom": 2.627}, "Te": {"number": 0.66, "median_distance_angstrom": 2.808}}}, "spectrum": {"note": "Near and below the gap it includes the defect states that so fast a quench leaves.", "photon_energy_ev": [0.1, 0.6, 1.1, 1.6, 2.1, 2.6, 3.1, 3.6], "epsilon_2": [0.0, 0.012, 3.536, 8.021, 9.637, 10.104, 10.173, 10.414]}, "notes_on_the_results": {"remarks": ["Cell 5 gave no elastic constants. The learned potential, which proposes the ions' moves, kept sliding into other minima.", "HSE06's highest filled and lowest empty levels at Γ, which may be a defect's, lie 0.86, 0.81, 1.02, 0.93 eV apart in the cells. It puts the six levels on each side of the gap 0.36 eV further apart, on average, than r²SCAN does.", "The cells' own indices are 3.936, 3.802, 3.633, 3.653, and those cells' mean density is 5.045 g/cm³.", "These cells' mean spectrum absorbs at the index's wavelength (α is about 4,000 cm⁻¹), so that figure is the real part."]}, "run_times": ["melt and quench on a learned NEP in LAMMPS, and an anneal on PET-MAD-S 1.6, 6 runs (100 atoms): 1,175 to 1,638 s each on 4 vCPUs (AMD EPYC).", "r²SCAN+rVV10 relaxation in VASP, 6 runs (100 atoms): 725 to 1,711 s each on 16 vCPUs (AMD EPYC, Intel Xeon).", "r²SCAN response to a field in VASP, 4 runs (100 atoms): 2,017 to 3,045 s each on 16 vCPUs (AMD EPYC, Intel Xeon).", "r²SCAN+rVV10 force constants in VASP, 4 runs (100 atoms): 736 to 929 s each on 16 vCPUs (AMD EPYC).", "r²SCAN+rVV10 elastic constants in VASP, 5 runs (100 atoms): 1,238 to 1,936 s each on 16 vCPUs (AMD EPYC).", "HSE06 levels in VASP, 4 runs (100 atoms): 181 to 525 s each on 16 vCPUs (AMD EPYC, Intel Xeon).", "r²SCAN optical spectrum in VASP, 4 runs (100 atoms): 535 to 750 s each on 16 vCPUs (AMD EPYC, Intel Xeon).", "r²SCAN+rVV10 elastic constants in VASP, with no result: 385 s on 16 vCPUs (AMD EPYC)."]}